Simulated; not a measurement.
{"formula": "Sn4As3", "space_group": "R-3m", "property": "the optical frequencies, with the atoms that move in each", "method": {"name": "lattice dynamics at Γ, starting from the crystal as relaxed in optB86b-vdW", "program": "VASP 6.6.1", "run_in": "optB86b-vdW", "as_run": ["VASP calculated the vibrations at Γ from displacements in optB86b-vdW, for the relaxed crystal."], "in_general": "The harmonic frequencies at the zone centre of the primitive cell are calculated in the ground state's own method and magnetic order, for a metal or an insulator. They leave out the longitudinal shift, anharmonicity and the rest of the zone, so they can't show that a crystal is stable. Against 15 or more crystals' measurements, r²SCAN's and HSE06's highest frequency was typically 2 or 3% off, more if soft. Our DFT code gives the force constants, or VASP the forces on displaced atoms, from which our own scripts take them. The scripts impose the crystal's symmetry and the acoustic sum rule, and find the modes."}, "notes": ["VASP calculated the vibrations at Γ from displacements in optB86b-vdW, for the relaxed crystal."], "values": {"lowest_optical_vibration_at_Γ_in_cm⁻¹": 49, "highest_vibration_at_Γ_without_the_longitudinal_shift_in_cm⁻¹": 164}, "structure": {"cell": {"a": 4.117, "c": 36.315}, "sites": [["Sn", "6c", 0, 0, 0.1356], ["Sn", "6c", 0, 0, 0.2889], ["As", "3a", 0, 0, 0], ["As", "6c", 0, 0, 0.4295]], "relaxed_in": "optB86b-vdW", "starting_structure": "a calculated one from the Materials Project"}, "notes_on_the_results": {"notes": ["Optical vibrations at Γ in cm⁻¹, each with the element that has the largest share of its kinetic energy: 49 (×2, 80% Sn), 55 (×2, 73% Sn), 73 (72% Sn), 80 (64% Sn), 84 (×2, 92% Sn), 112 (×2, 75% As), 112 (74% As), 130 (82% Sn), 138 (×2, 66% As), 151 (×2, 72% As), 155 (54% Sn), 164 (66% As).", "Each element's frequency in cm⁻¹, if one of its atoms moved in every primitive cell, all in step, with the other atoms held, as a root mean square over sites and directions: Sn 91 and As 118. The root mean square of all the frequencies at Γ, with the three acoustic ones as zero, is 104 cm⁻¹."]}, "run_times": {"this_calculation": ["VASP, optB86b-vdW forces in one displaced cell for Γ phonons, 7 runs (7 atoms, 675 k-points): 3.8 to 8.5 min each on 16 vCPUs, summing to 42 min."]}}